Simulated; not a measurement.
{"formula": "Nb3V2Rh", "space_group": "Cmmm", "property": "relaxed structure and formation energy", "method": {"name": "r²SCAN", "program": "dft", "known_error": "On alloys and other crystals with few anions or none in our tests, it missed measured formation enthalpies by 0.05 eV per atom and volumes by 1.5% on average. Its competing phases and elements may have used any of our builds. Put on one zero, their energies agreed within 0.13 meV per atom in nine of ten, but about one magnetic run in fifty ended in another state."}, "notes": ["A learned potential took the relaxation's first steps, and DFT finished it. No distortion of lower symmetry was looked for, except any that an order of spins or orbitals brings, so the crystal may be unstable against one.", "The hull is built from a list of measured and predicted phases of these elements, in the same method. Most of those were relaxed by a learned potential and then loosely by DFT, which in a few left the potential's cell as it was.", "In our tests the cohesive energies of 22 transition metals missed by 0.4 eV per atom on average, and a compound carries its elements' errors in proportion.", "The states at the Fermi level are averaged over about 0.1 eV.", "A label such as Nb1 counts that element's sites, in the structure's order.", "The formation energy is relative to bcc Nb, bcc V and fcc Rh.", "Our list of phases has no other structure of this formula, so none was compared."], "structure": {"cell": {"a": 4.452, "b": 13.36, "c": 6.325}, "sites": [["Nb", "4k", 0, 0, 0.2477], ["Nb", "8n", 0, 0.3346, 0.2439], ["V", "2b", 0.5, 0, 0], ["V", "2c", 0.5, 0, 0.5], ["V", "4i", 0, 0.1689, 0], ["Rh", "4j", 0, 0.1663, 0.5]], "relaxed_in": "r²SCAN", "before_relaxation": {"source": "a calculated one from the Alexandria database", "space_group": "Cmmm", "cell": {"a": 4.484, "b": 13.435, "c": 6.361}, "sites": [["Nb", "4k", 0, 0, 0.2469], ["Nb", "8n", 0, 0.3348, 0.2436], ["V", "2b", 0.5, 0, 0], ["V", "2c", 0.5, 0, 0.5], ["V", "4i", 0, 0.1688, 0], ["Rh", "4j", 0, 0.1658, 0.5]]}}, "values": {"formation_energy_eV_per_atom": -0.19, "energy_above_hull_meV_per_atom": 53, "cohesive_energy_eV_per_atom": 5.87, "band_gap_eV": 0.0, "states_at_fermi_level_per_eV_per_atom": 0.63, "unenhanced_sommerfeld_coefficient_mJ_per_K2_per_mol_of_atoms": 1.5, "density_g_per_cm3": 8.54, "volume_Å3_per_atom": 15.68, "magnetic_order": "none", "dimensions_of_bonding": 3, "is_polar": false, "nearest_neighbours_Å": {"Nb–V": 2.69, "Nb–Rh": 2.74}, "neighbours": {"Nb1": "6 V (2 at 2.72, 2 at 2.74 and 2 at 2.75 Å), 2 Rh at 2.74 Å and 6 Nb (1 at 3.13, 4 at 3.14 and 1 at 3.19 Å)", "Nb2": "5 V at 2.69 to 2.74 Å, 3 Rh (2 at 2.75 and 1 at 2.77 Å) and 6 Nb at 3.09 to 3.24 Å", "V1": "8 Nb (4 at 2.69 and 4 at 2.72 Å) and 6 V (2 at 3.16 and 4 at 3.17 Å)", "V2": "8 Nb at 2.74 Å, 4 Rh at 3.14 Å and 2 V at 3.16 Å", "V3": "8 Nb (2 at 2.70, 4 at 2.71 and 2 at 2.75 Å), 4 V (2 at 3.11 and 2 at 3.17 Å) and 2 Rh at 3.16 Å", "Rh": "8 Nb (2 at 2.74, 4 at 2.75 and 2 at 2.77 Å), 4 V (2 at 3.14 and 2 at 3.16 Å) and 2 Rh at 3.16 Å"}, "lowest_mixture_of_other_formulas": [{"formula": "Nb8Rh", "space_group": "I4/mmm", "share_of_atoms": 0.5, "formation_energy_eV_per_atom": -0.157, "structure_is_from": "OQMD"}, {"formula": "V3Rh", "space_group": "Pm-3n", "share_of_atoms": 0.333, "formation_energy_eV_per_atom": -0.365, "structure_is_from": "the Materials Project"}, {"formula": "Nb2V3Rh", "space_group": "P6_3/mmc", "share_of_atoms": 0.167, "formation_energy_eV_per_atom": -0.252, "structure_is_by_analogy": true}], "energy_above_that_mixture_meV_per_atom": 53}, "notes_on_the_results": {"notes": ["No lower state came from starting with parallel or opposed spins."]}, "run_times": {"relaxation_and_ground_state": ["The learned potential PET-OMat, first guess at the structure, which DFT may not use (12 atoms): 8 s on 4 vCPUs (AMD EPYC).", "r²SCAN single point, 9 runs (12 atoms): from 7 s (200 k-points, light settings) to 56 s (162 k-points, spin-polarised, light settings) on 4 vCPUs, summing to 4.2 min.", "r²SCAN single point, 4 runs: from 20 s (12 atoms, 480 k-points) to 31 s (24 atoms, 100 k-points, spin-polarised, light settings) on 16 vCPUs (Intel Xeon), summing to 99 s.", "r²SCAN relaxation (12 atoms, 192 k-points, 5 steps): 15 s on 16 vCPUs (Intel Xeon).", "r²SCAN single point with band energies (12 atoms, 270 k-points, bands at 214 k-points): 21 s on 16 vCPUs (Intel Xeon).", "Together these used 53 vCPU-minutes."]}}